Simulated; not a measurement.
{"material": "amorphous Nb₀.₆Ta₀.₄O₁.₈₂N₀.₄₅ on InAs", "family": "amorphous insulators on silicon, germanium and other cubic channels", "design": {"channel": "InAs", "host": "Nb", "guest": "Ta", "share": 0.4, "nitrogen": 0.2}, "what": "one periodic stack of amorphous Nb₀.₆Ta₀.₄O₁.₈₂N₀.₄₅ and InAs(001), with two interfaces", "formula": "In48Nb27Ta18As40N23O90", "method": "A stack is periodic, with two abrupt interfaces on InAs(001), and has no native oxide, interlayer, hydrogen or fixed charge. Both of the channel's faces end in In. The insulator has just enough extra anions to take the electrons of the faces' cut bonds. The insulator was melted and quenched between the faces by the learned potential PET-MAD, with every mass set to 25 u, under restraints that keep the channel whole, its back bonds free of anions, the anions apart and the film unpolarised. Then r²SCAN relaxed it for up to about eight steps at one k-point, with the channel's inner planes held, and lined up the two sides by the potentials at their atoms. The insulator's edges are medians over 6 cells of the glass alone, which PET-MAD quenched and r²SCAN relaxed. They are from PBE0 with 1/ε∞ of exact exchange, in one snapshot of PET-MAD's zero-point and 300 K vibrations. The channel's edges are HSE06's at r²SCAN's lattice, with the valence edge raised as spin–orbit coupling raises r²SCAN's. The code is our DFT code, but for the channel's lattice and spin–orbit shift and the glass's ε∞, which are VASP's.", "check_against_measurements": {"summary": "This method failed its check, against internal photoemission from one group on 12 channels and photoemission from seven groups on silicon. Between channels, a change in the insulator's conduction edge over the channel's valence edge was 0.68 eV off (root mean square), where 0.5 was allowed and predicting no change gives 0.70. A change of insulator was 0.69 eV off for electrons, against 0.64, and 0.87 for holes, against 0.92. Without silica, both were about twice as far off as predicting no change. Against internal photoemission, the conduction edges of insulators other than silica lay 0.5 eV too low on silicon, on average, and 0.5 eV too high on germanium. Barriers for holes were 0.7 eV too high on average, and Al₂O₃'s and HfO₂'s on silicon 0.9 to 2.3 eV too high. Nine of the alloy channels weren't compared, SiGe among them. The channel's gap, which the barrier for electrons subtracts, is unchecked, as are the density, the permittivity and the bonds.", "properties": {}}, "caveats": ["The potential feels no long-range field, and it sets where the ions near the interface end up, and so the interface's dipole. Melting eight pairs again in r²SCAN moved their mean barriers by up to 0.7 eV, and the standard errors leave that out.", "A stack has a gap if r²SCAN gives it over 0.3 eV at its one k-point. The others are averaged in, and the mean is unsound if they are the majority.", "By our own rule, a cell is partly crystallised if its cations' strongest Bragg peak is over half a perfect crystal's. Glassy ones have 0.15 to 0.4 of it, and some lie between.", "The hybrid's gaps of these glasses can miss those of real films by about 2 eV either way. Silica's is 9.9 eV against a measured 8.9 (Afanas'ev and Stesmans, 2000)."], "this_stack": {"electron_barrier_ev": 1.592, "hole_barrier_ev": 2.241, "r2scan_gap_at_one_k_point_ev": 1.119}, "mean_of_all_stacks": {"electron_barrier_ev": 1.779, "hole_barrier_ev": 2.054, "percent_with_a_gap": 90.0}, "partly_crystallised": false, "strongest_bragg_peak_of_the_cations": 0.184, "mean_atom_of_the_channel_faces": {"bonds_to_insulator_anions": 2.188, "bonds_to_insulator_cations": 0.125, "bonds_along_the_face": 0.0, "share_with_under_four_bonds": 0.0}, "largest_force_left_ev_angstrom": 0.076, "quench_ps": 13.8, "structure_from_learned_potential": {"lattice_angstrom": [[12.219, 0.0, 0.0], [0.0, 12.219, 0.0], [0.0, 0.0, 34.287]], "sites_fractional": [["In", 0.9957, 0.9897, 0.4321], ["In", 0.1951, 0.2403, 0.4356], ["In", 0.0132, 0.5192, 0.4407], ["In", 0.2294, 0.7491, 0.4449], ["In", 0.4568, 0.9908, 0.4414], ["In", 0.7922, 0.2839, 0.4494], ["In", 0.4978, 0.4781, 0.4568], ["In", 0.7694, 0.7884, 0.4473], ["As", 0.1156, 0.3901, 0.3915], ["As", 0.3613, 0.1363, 0.3972], ["As", 0.1266, 0.8659, 0.3928], ["As", 0.3839, 0.6255, 0.41], ["As", 0.6335, 0.378, 0.4071], ["As", 0.8674, 0.1315, 0.4], ["As", 0.6157, 0.878, 0.4033], ["As", 0.866, 0.6349, 0.4034], ["In", 0.9944, 0.2465, 0.3536], ["In", 0.2522, 0.0012, 0.3534], ["In", 0.9924, 0.7422, 0.3541], ["In", 0.2643, 0.5098, 0.3571], ["In", 0.5057, 0.2548, 0.3577], ["In", 0.744, 0.9989, 0.3566], ["In", 0.4999, 0.7453, 0.3583], ["In", 0.7477, 0.502, 0.3579], ["As", 0.125, 0.125, 0.3118], ["As", 0.375, 0.375, 0.3118], ["As", 0.125, 0.625, 0.3118], ["As", 0.375, 0.875, 0.3118], ["As", 0.625, 0.125, 0.3118], ["As", 0.875, 0.375, 0.3118], ["As", 0.625, 0.625, 0.3118], ["As", 0.875, 0.875, 0.3118], ["In", 0.0, 0.0, 0.2673], ["In", 0.25, 0.25, 0.2673], ["In", 0.0, 0.5, 0.2673], ["In", 0.25, 0.75, 0.2673], ["In", 0.5, 0.0, 0.2673], ["In", 0.75, 0.25, 0.2673], ["In", 0.5, 0.5, 0.2673], ["In", 0.75, 0.75, 0.2673], ["As", 0.125, 0.375, 0.2227], ["As", 0.375, 0.125, 0.2227], ["As", 0.125, 0.875, 0.2227], ["As", 0.375, 0.625, 0.2227], ["As", 0.625, 0.375, 0.2227], ["As", 0.875, 0.125, 0.2227], ["As", 0.625, 0.875, 0.2227], ["As", 0.875, 0.625, 0.2227], ["In", 0.0, 0.25, 0.1782], ["In", 0.25, 0.0, 0.1782], ["In", 0.0, 0.75, 0.1782], ["In", 0.25, 0.5, 0.1782], ["In", 0.5, 0.25, 0.1782], ["In", 0.75, 0.0, 0.1782], ["In", 0.5, 0.75, 0.1782], ["In", 0.75, 0.5, 0.1782], ["As", 0.125, 0.125, 0.1336], ["As", 0.375, 0.375, 0.1336], ["As", 0.125, 0.625, 0.1336], ["As", 0.375, 0.875, 0.1336], ["As", 0.625, 0.125, 0.1336], ["As", 0.875, 0.375, 0.1336], ["As", 0.625, 0.625, 0.1336], ["As", 0.875, 0.875, 0.1336], ["In", 0.9981, 0.0003, 0.0893], ["In", 0.2545, 0.2503, 0.0873], ["In", 0.0013, 0.5001, 0.0887], ["In", 0.2472, 0.7522, 0.0908], ["In", 0.4942, 0.0094, 0.0881], ["In", 0.7517, 0.2435, 0.0901], ["In", 0.4911, 0.5056, 0.0886], ["In", 0.7519, 0.751, 0.0882], ["As", 0.1379, 0.3875, 0.0442], ["As", 0.386, 0.1404, 0.0389], ["As", 0.1271, 0.8765, 0.0463], ["As", 0.3565, 0.6242, 0.0444], ["As", 0.6101, 0.3609, 0.0493], ["As", 0.8551, 0.1019, 0.0446], ["As", 0.6119, 0.8693, 0.0466], ["As", 0.8758, 0.6252, 0.0421], ["In", 0.9852, 0.2524, 0.0223], ["In", 0.2786, 0.9816, 0.0049], ["In", 0.0272, 0.735, 0.0007], ["In", 0.2322, 0.5349, 0.9851], ["In", 0.5333, 0.2491, 0.9853], ["In", 0.6861, 0.998, 0.9935], ["In", 0.4689, 0.7626, 0.0023], ["In", 0.7482, 0.4726, 0.0092], ["O", 0.3847, 0.8843, 0.9774], ["N", 0.0334, 0.7588, 0.7381], ["N", 0.1174, 0.6395, 0.4744], ["O", 0.7653, 0.9659, 0.6444], ["Nb", 0.4996, 0.7343, 0.8207], ["Nb", 0.5207, 0.5287, 0.9434], ["O", 0.3374, 0.6537, 0.9198], ["N", 0.654, 0.7436, 0.5888], ["Nb", 0.81, 0.5902, 0.8909], ["O", 0.0915, 0.3861, 0.6631], ["O", 0.7992, 0.5741, 0.5601], ["O", 0.2729, 0.8564, 0.8976], ["O", 0.5857, 0.2475, 0.7521], ["O", 0.887, 0.384, 0.9898], ["O", 0.5818, 0.8112, 0.6836], ["Ta", 0.014, 0.3378, 0.5122], ["N", 0.1453, 0.2281, 0.8993], ["N", 0.7935, 0.4639, 0.645], ["Ta", 0.3058, 0.9426, 0.8545], ["N", 0.9352, 0.3753, 0.4671], ["O", 0.9325, 0.0329, 0.9336], ["O", 0.1287, 0.0847, 0.4552], ["Ta", 0.4057, 0.5047, 0.6516], ["Nb", 0.8592, 0.8942, 0.9252], ["O", 0.8749, 0.1123, 0.5961], ["Ta", 0.6478, 0.759, 0.9167], ["O", 0.1227, 0.0475, 0.7541], ["Nb", 0.2469, 0.739, 0.6099], ["O", 0.9898, 0.0716, 0.8192], ["O", 0.5029, 0.2642, 0.5178], ["Nb", 0.7726, 0.7301, 0.5532], ["O", 0.4065, 0.597, 0.7043], ["O", 0.8036, 0.9072, 0.7729], ["O", 0.6659, 0.5802, 0.9032], ["N", 0.5634, 0.6831, 0.9571], ["O", 0.8954, 0.5288, 0.9287], ["O", 0.6139, 0.4262, 0.8087], ["O", 0.3337, 0.3673, 0.659], ["O", 0.9544, 0.8531, 0.6457], ["N", 0.376, 0.0704, 0.8718], ["O", 0.4074, 0.741, 0.6045], ["N", 0.3273, 0.1385, 0.4882], ["Ta", 0.6616, 0.2806, 0.803], ["O", 0.6347, 0.6467, 0.814], ["Ta", 0.9552, 0.4736, 0.6578], ["O", 0.4977, 0.2473, 0.5956], ["O", 0.7183, 0.7504, 0.5044], ["O", 0.6657, 0.3879, 0.5771], ["O", 0.1744, 0.683, 0.565], ["O", 0.109, 0.0166, 0.8836], ["O", 0.9657, 0.4547, 0.6043], ["O", 0.187, 0.9386, 0.8186], ["Nb", 0.4505, 0.2029, 0.8756], ["O", 0.8354, 0.8731, 0.5732], ["O", 0.7814, 0.2908, 0.8376], ["Nb", 0.6325, 0.9689, 0.667], ["O", 0.9058, 0.0244, 0.7091], ["O", 0.1111, 0.9185, 0.7022], ["O", 0.0099, 0.2322, 0.96], ["Nb", 0.0176, 0.9284, 0.8496], ["O", 0.1011, 0.9068, 0.5009], ["O", 0.4737, 0.4966, 0.8916], ["N", 0.6547, 0.042, 0.7192], ["O", 0.8296, 0.7672, 0.7095], ["O", 0.5102, 0.7486, 0.764], ["O", 0.3972, 0.4842, 0.97], ["Ta", 0.0605, 0.1668, 0.7868], ["Nb", 0.0582, 0.063, 0.6971], ["N", 0.5788, 0.3692, 0.6797], ["N", 0.9459, 0.7347, 0.5327], ["Nb", 0.5949, 0.138, 0.5186], ["O", 0.3987, 0.6279, 0.83], ["N", 0.8062, 0.7411, 0.8996], ["N", 0.7049, 0.8968, 0.9397], ["N", 0.2333, 0.8952, 0.6045], ["Nb", 0.0359, 0.764, 0.6798], ["Nb", 0.2305, 0.0226, 0.4926], ["O", 0.841, 0.5149, 0.8406], ["N", 0.6421, 0.5711, 0.7309], ["N", 0.5324, 0.9378, 0.6246], ["Ta", 0.7055, 0.542, 0.7827], ["O", 0.4723, 0.4784, 0.6033], ["O", 0.3484, 0.3675, 0.5525], ["Nb", 0.0755, 0.106, 0.929], ["Ta", 0.4727, 0.099, 0.6054], ["O", 0.9796, 0.1891, 0.5198], ["O", 0.8701, 0.326, 0.5544], ["O", 0.5281, 0.4794, 0.5169], ["O", 0.475, 0.0596, 0.5545], ["O", 0.1901, 0.6374, 0.8676], ["O", 0.9185, 0.3303, 0.8944], ["O", 0.7807, 0.1701, 0.7747], ["Nb", 0.9159, 0.3742, 0.8417], ["O", 0.0277, 0.956, 0.5732], ["O", 0.5723, 0.1266, 0.6579], ["O", 0.9767, 0.6184, 0.6671], ["Ta", 0.9633, 0.8934, 0.5228], ["Nb", 0.661, 0.4975, 0.6759], ["O", 0.1687, 0.0518, 0.9642], ["O", 0.8774, 0.93, 0.8674], ["O", 0.9244, 0.8241, 0.9651], ["Ta", 0.5098, 0.3855, 0.5605], ["O", 0.1603, 0.2242, 0.6058], ["O", 0.834, 0.632, 0.7764], ["O", 0.0505, 0.81, 0.8895], ["O", 0.6845, 0.1094, 0.5627], ["Nb", 0.8843, 0.3049, 0.7429], ["O", 0.0493, 0.0456, 0.6409], ["O", 0.3664, 0.3702, 0.4615], ["Ta", 0.832, 0.1574, 0.5414], ["N", 0.1688, 0.7397, 0.657], ["Nb", 0.1348, 0.8755, 0.7618], ["O", 0.0291, 0.4909, 0.5329], ["Nb", 0.1756, 0.7334, 0.9095], ["O", 0.9064, 0.8765, 0.4668], ["Ta", 0.8086, 0.4407, 0.5855], ["O", 0.5721, 0.2042, 0.8378], ["O", 0.176, 0.1693, 0.6864], ["N", 0.1658, 0.3138, 0.4953], ["N", 0.564, 0.6081, 0.6562], ["O", 0.2939, 0.5803, 0.6322], ["Ta", 0.6255, 0.2271, 0.6999], ["O", 0.2582, 0.8113, 0.758], ["O", 0.4134, 0.8659, 0.8261], ["Nb", 0.0686, 0.6364, 0.5268], ["O", 0.0088, 0.8443, 0.8026], ["Nb", 0.1799, 0.0331, 0.5992], ["O", 0.5729, 0.032, 0.4816], ["O", 0.5632, 0.7782, 0.8714], ["O", 0.4746, 0.2444, 0.9266], ["Nb", 0.1945, 0.315, 0.862], ["N", 0.7323, 0.2062, 0.4991], ["O", 0.0694, 0.4051, 0.8467], ["O", 0.7712, 0.3957, 0.7665], ["Nb", 0.5295, 0.6784, 0.7149], ["O", 0.2041, 0.0598, 0.5467], ["O", 0.7763, 0.2413, 0.7017], ["N", 0.9629, 0.3001, 0.7922], ["O", 0.1787, 0.2249, 0.8122], ["Nb", 0.8831, 0.77, 0.7568], ["O", 0.3562, 0.298, 0.8514], ["O", 0.9298, 0.4176, 0.7117], ["Nb", 0.7875, 0.0386, 0.7451], ["Ta", 0.3339, 0.5616, 0.8781], ["O", 0.3249, 0.094, 0.6199], ["N", 0.1443, 0.6757, 0.9603], ["Ta", 0.5446, 0.7733, 0.6246], ["O", 0.0009, 0.1961, 0.7304], ["O", 0.1047, 0.4446, 0.9525], ["Nb", 0.9745, 0.3829, 0.9441], ["O", 0.628, 0.436, 0.9631], ["O", 0.8653, 0.0181, 0.5203], ["O", 0.316, 0.9039, 0.4688], ["Ta", 0.9054, 0.9671, 0.6106], ["Nb", 0.1985, 0.2842, 0.651], ["O", 0.2526, 0.4399, 0.8912], ["Ta", 0.3213, 0.2942, 0.5053], ["O", 0.6556, 0.1455, 0.9736]]}, "structure_after_r2scan": {"lattice_angstrom": [[12.219, 0.0, 0.0], [0.0, 12.219, 0.0], [0.0, 0.0, 34.287]], "sites_fractional": [["In", 0.9994, 0.9903, 0.4339], ["In", 0.2017, 0.2385, 0.4377], ["In", 0.0174, 0.5172, 0.4425], ["In", 0.2292, 0.7489, 0.4457], ["In", 0.4611, 0.9884, 0.4406], ["In", 0.7921, 0.2816, 0.4509], ["In", 0.4969, 0.4764, 0.4586], ["In", 0.7718, 0.7884, 0.4476], ["As", 0.1199, 0.3879, 0.3933], ["As", 0.3638, 0.1354, 0.3974], ["As", 0.1269, 0.8655, 0.3934], ["As", 0.3845, 0.6253, 0.4108], ["As", 0.6328, 0.3772, 0.4081], ["As", 0.8699, 0.1308, 0.401], ["As", 0.6187, 0.877, 0.403], ["As", 0.868, 0.6326, 0.4047], ["In", 0.9961, 0.2481, 0.3547], ["In", 0.2522, 0.0013, 0.354], ["In", 0.992, 0.7419, 0.3549], ["In", 0.2642, 0.5097, 0.3577], ["In", 0.506, 0.2548, 0.3581], ["In", 0.7461, 0.0004, 0.357], ["In", 0.4994, 0.7452, 0.3585], ["In", 0.7479, 0.5014, 0.3586], ["As", 0.125, 0.125, 0.3118], ["As", 0.375, 0.375, 0.3118], ["As", 0.125, 0.625, 0.3118], ["As", 0.375, 0.875, 0.3118], ["As", 0.625, 0.125, 0.3118], ["As", 0.875, 0.375, 0.3118], ["As", 0.625, 0.625, 0.3118], ["As", 0.875, 0.875, 0.3118], ["In", 0.0, 0.0, 0.2673], ["In", 0.25, 0.25, 0.2673], ["In", 0.0, 0.5, 0.2673], ["In", 0.25, 0.75, 0.2673], ["In", 0.5, 0.0, 0.2673], ["In", 0.75, 0.25, 0.2673], ["In", 0.5, 0.5, 0.2673], ["In", 0.75, 0.75, 0.2673], ["As", 0.125, 0.375, 0.2227], ["As", 0.375, 0.125, 0.2227], ["As", 0.125, 0.875, 0.2227], ["As", 0.375, 0.625, 0.2227], ["As", 0.625, 0.375, 0.2227], ["As", 0.875, 0.125, 0.2227], ["As", 0.625, 0.875, 0.2227], ["As", 0.875, 0.625, 0.2227], ["In", 0.0, 0.25, 0.1782], ["In", 0.25, 0.0, 0.1782], ["In", 0.0, 0.75, 0.1782], ["In", 0.25, 0.5, 0.1782], ["In", 0.5, 0.25, 0.1782], ["In", 0.75, 0.0, 0.1782], ["In", 0.5, 0.75, 0.1782], ["In", 0.75, 0.5, 0.1782], ["As", 0.125, 0.125, 0.1336], ["As", 0.375, 0.375, 0.1336], ["As", 0.125, 0.625, 0.1336], ["As", 0.375, 0.875, 0.1336], ["As", 0.625, 0.125, 0.1336], ["As", 0.875, 0.375, 0.1336], ["As", 0.625, 0.625, 0.1336], ["As", 0.875, 0.875, 0.1336], ["In", 0.9966, 0.0017, 0.0894], ["In", 0.2525, 0.2524, 0.088], ["In", 0.0054, 0.4962, 0.0885], ["In", 0.2498, 0.7502, 0.0901], ["In", 0.4984, 0.0055, 0.0878], ["In", 0.7506, 0.2432, 0.0889], ["In", 0.4954, 0.5011, 0.0873], ["In", 0.7549, 0.7471, 0.0884], ["As", 0.1433, 0.3885, 0.0425], ["As", 0.3846, 0.1386, 0.0407], ["As", 0.128, 0.8788, 0.0471], ["As", 0.3597, 0.6218, 0.0432], ["As", 0.6114, 0.3578, 0.0456], ["As", 0.8573, 0.1021, 0.0426], ["As", 0.6203, 0.8683, 0.046], ["As", 0.8779, 0.6205, 0.0419], ["In", 0.9921, 0.2511, 0.0215], ["In", 0.2789, 0.9809, 0.0057], ["In", 0.0257, 0.7371, 0.0031], ["In", 0.2414, 0.5403, 0.9811], ["In", 0.5224, 0.2339, 0.9862], ["In", 0.6971, 0.995, 0.9919], ["In", 0.4734, 0.7649, 0.0026], ["In", 0.7569, 0.4678, 0.0073], ["O", 0.3914, 0.8903, 0.979], ["N", 0.049, 0.752, 0.7421], ["N", 0.1197, 0.6395, 0.476], ["O", 0.7678, 0.968, 0.6464], ["Nb", 0.4963, 0.7502, 0.8217], ["Nb", 0.5279, 0.5347, 0.9432], ["O", 0.3307, 0.6454, 0.9259], ["N", 0.6518, 0.7485, 0.5877], ["Nb", 0.8098, 0.5864, 0.8904], ["O", 0.0904, 0.3823, 0.6614], ["O", 0.7953, 0.5756, 0.5607], ["O", 0.2785, 0.8581, 0.9042], ["O", 0.5806, 0.2479, 0.751], ["O", 0.8947, 0.3759, 0.988], ["O", 0.5817, 0.8114, 0.6831], ["Ta", 0.011, 0.3369, 0.5135], ["N", 0.1481, 0.2317, 0.8942], ["N", 0.7924, 0.4616, 0.645], ["Ta", 0.2907, 0.951, 0.8608], ["N", 0.9333, 0.3762, 0.4686], ["O", 0.9565, 0.0276, 0.9245], ["O", 0.1313, 0.0849, 0.456], ["Ta", 0.4127, 0.4961, 0.6544], ["Nb", 0.8726, 0.8879, 0.9227], ["O", 0.875, 0.1104, 0.5973], ["Ta", 0.6553, 0.7629, 0.9152], ["O", 0.1237, 0.0469, 0.7544], ["Nb", 0.2457, 0.7321, 0.6135], ["O", 0.9984, 0.0774, 0.8215], ["O", 0.5015, 0.2627, 0.5193], ["Nb", 0.7713, 0.731, 0.5531], ["O", 0.4173, 0.5904, 0.7061], ["O", 0.8101, 0.8989, 0.7789], ["O", 0.6637, 0.5899, 0.8996], ["N", 0.5658, 0.6921, 0.955], ["O", 0.8918, 0.5158, 0.9275], ["O", 0.6149, 0.4269, 0.8081], ["O", 0.3319, 0.3624, 0.6588], ["O", 0.9581, 0.8486, 0.6459], ["N", 0.3776, 0.0726, 0.8724], ["O", 0.4063, 0.7444, 0.6057], ["N", 0.322, 0.1431, 0.4899], ["Ta", 0.6611, 0.2807, 0.8024], ["O", 0.6348, 0.6503, 0.813], ["Ta", 0.9562, 0.4736, 0.6583], ["O", 0.5051, 0.244, 0.5975], ["O", 0.7185, 0.7516, 0.5042], ["O", 0.6685, 0.386, 0.5763], ["O", 0.1737, 0.6807, 0.5677], ["O", 0.1412, 0.0154, 0.8796], ["O", 0.9647, 0.4682, 0.6043], ["O", 0.1901, 0.9278, 0.8173], ["Nb", 0.4519, 0.2058, 0.8756], ["O", 0.8384, 0.8705, 0.5744], ["O", 0.7783, 0.2897, 0.8374], ["Nb", 0.6342, 0.9722, 0.6697], ["O", 0.9055, 0.0223, 0.7123], ["O", 0.1089, 0.9153, 0.7026], ["O", 0.0223, 0.2264, 0.9594], ["Nb", 0.0216, 0.935, 0.8487], ["O", 0.1001, 0.9103, 0.5007], ["O", 0.472, 0.5028, 0.8924], ["N", 0.6581, 0.0124, 0.724], ["O", 0.8523, 0.7774, 0.7132], ["O", 0.5106, 0.7553, 0.7649], ["O", 0.4119, 0.4822, 0.972], ["Ta", 0.0628, 0.1703, 0.7856], ["Nb", 0.0558, 0.0595, 0.6981], ["N", 0.5666, 0.3873, 0.6805], ["N", 0.9464, 0.7351, 0.5331], ["Nb", 0.5944, 0.1364, 0.5201], ["O", 0.403, 0.6381, 0.8327], ["N", 0.8182, 0.7372, 0.9001], ["N", 0.7183, 0.8985, 0.9371], ["N", 0.2295, 0.8902, 0.6117], ["Nb", 0.034, 0.7613, 0.6833], ["Nb", 0.2342, 0.0199, 0.4933], ["O", 0.8356, 0.5105, 0.8403], ["N", 0.6486, 0.5806, 0.7318], ["N", 0.5322, 0.941, 0.6267], ["Ta", 0.7081, 0.5463, 0.7849], ["O", 0.4787, 0.4756, 0.6056], ["O", 0.3485, 0.364, 0.5562], ["Nb", 0.0897, 0.1099, 0.9265], ["Ta", 0.4716, 0.0953, 0.6066], ["O", 0.9762, 0.1876, 0.5186], ["O", 0.875, 0.3234, 0.557], ["O", 0.5245, 0.477, 0.5188], ["O", 0.4712, 0.0586, 0.5556], ["O", 0.1943, 0.6545, 0.8686], ["O", 0.9259, 0.318, 0.8925], ["O", 0.776, 0.1688, 0.7732], ["Nb", 0.916, 0.3706, 0.841], ["O", 0.0295, 0.9573, 0.574], ["O", 0.568, 0.1273, 0.6632], ["O", 0.9694, 0.6159, 0.6724], ["Ta", 0.9633, 0.8943, 0.5235], ["Nb", 0.6651, 0.5075, 0.677], ["O", 0.1841, 0.0566, 0.9612], ["O", 0.8798, 0.9254, 0.8637], ["O", 0.9282, 0.835, 0.9678], ["Ta", 0.5107, 0.382, 0.5623], ["O", 0.1571, 0.2181, 0.6052], ["O", 0.8416, 0.6283, 0.7775], ["O", 0.0486, 0.8239, 0.8941], ["O", 0.6847, 0.1045, 0.5636], ["Nb", 0.8759, 0.2996, 0.7419], ["O", 0.0425, 0.0436, 0.6426], ["O", 0.3638, 0.3713, 0.4636], ["Ta", 0.8325, 0.1562, 0.5436], ["N", 0.1635, 0.7249, 0.6599], ["Nb", 0.1477, 0.8748, 0.7622], ["O", 0.0251, 0.4926, 0.5329], ["Nb", 0.1725, 0.7422, 0.9124], ["O", 0.9069, 0.8776, 0.4675], ["Ta", 0.8093, 0.4421, 0.586], ["O", 0.5712, 0.2048, 0.8372], ["O", 0.1737, 0.1664, 0.6862], ["N", 0.1638, 0.3161, 0.4974], ["N", 0.5723, 0.6143, 0.6563], ["O", 0.305, 0.5805, 0.6356], ["Ta", 0.6131, 0.245, 0.6984], ["O", 0.2738, 0.8213, 0.7528], ["O", 0.4011, 0.8665, 0.8307], ["Nb", 0.0695, 0.6363, 0.5284], ["O", 0.0103, 0.8456, 0.8041], ["Nb", 0.1787, 0.025, 0.6004], ["O", 0.572, 0.0337, 0.4821], ["O", 0.5747, 0.7905, 0.8694], ["O", 0.4734, 0.247, 0.9267], ["Nb", 0.1976, 0.3221, 0.8574], ["N", 0.7309, 0.2085, 0.5018], ["O", 0.0673, 0.4098, 0.8445], ["O", 0.7717, 0.3947, 0.7662], ["Nb", 0.5321, 0.6835, 0.7164], ["O", 0.2188, 0.0376, 0.5487], ["O", 0.7632, 0.25, 0.6998], ["N", 0.9589, 0.2964, 0.7919], ["O", 0.182, 0.2382, 0.8066], ["Nb", 0.8982, 0.7672, 0.7619], ["O", 0.3583, 0.3004, 0.8506], ["O", 0.9254, 0.4093, 0.7103], ["Nb", 0.7886, 0.0256, 0.7495], ["Ta", 0.334, 0.5706, 0.8797], ["O", 0.3246, 0.0942, 0.6211], ["N", 0.14, 0.6787, 0.9618], ["Ta", 0.544, 0.7766, 0.6244], ["O", 0.0, 0.1959, 0.7306], ["O", 0.1088, 0.4429, 0.9506], ["Nb", 0.9809, 0.3772, 0.9417], ["O", 0.6454, 0.454, 0.9601], ["O", 0.864, 0.0169, 0.5217], ["O", 0.3203, 0.9051, 0.4684], ["Ta", 0.9059, 0.964, 0.6125], ["Nb", 0.1973, 0.2791, 0.65], ["O", 0.2501, 0.4483, 0.8869], ["Ta", 0.3186, 0.297, 0.5079], ["O", 0.6492, 0.1383, 0.9722]]}, "definitions": "The barrier for holes is the channel's valence edge less the insulator's, and that for electrons is the insulator's conduction edge less the channel's. By our own rule, the glass's valence edge passes over one filled level for every 20 anions, which in oxides usually puts it 0.2 to 0.7 eV under the highest, and with nitrogen can put it further. Its conduction edge passes over up to as many empty levels that are spread over fewer than ten atoms.", "run_times": ["r²SCAN and HSE06 on the channel's crystal in our DFT code (8 atoms): 52 s on 16 vCPUs (AMD EPYC).", "melt, quench and vibrations of the glass with PET-MAD, 6 runs (98 atoms): 921 to 2,043 s each on 4 vCPUs (AMD EPYC, Intel Xeon).", "r²SCAN relaxation of the glass in our DFT code, 6 runs (98 atoms): 343 to 698 s each on 16 vCPUs (AMD EPYC, Intel Xeon).", "levels of the glass in our DFT code, once with HSE06 and twice with dielectric-dependent PBE0, 6 runs (98 atoms): 243 to 594 s each on 16 vCPUs (AMD EPYC, Intel Xeon).", "melt and quench of the insulator on the channel with PET-MAD, 10 runs (246 atoms): 672 to 1,440 s each on 16 vCPUs (AMD EPYC, Intel Xeon).", "r²SCAN relaxation of the stack in our DFT code, 10 runs (246 atoms): 361 to 1,304 s each on 16 vCPUs (AMD EPYC, Intel Xeon)."]}